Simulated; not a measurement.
{"formula": "Cs2Rb3TlF6", "space_group": "C2/m", "property": "relaxed structure and formation energy", "method": {"name": "r²SCAN", "program": "our DFT code", "known_error": "On oxides and halides in our tests, it missed measured formation enthalpies by 0.07 eV per atom and volumes by 1% on average. Its competing phases and elements may have used any of our builds. Put on one zero, their energies agreed within 0.13 meV per atom in nine of ten, but about one magnetic run in fifty ended in another state."}, "notes": ["A learned potential took the relaxation's first steps, and DFT finished it. No distortion of lower symmetry was looked for, except any that an order of spins or orbitals brings, so the crystal may be unstable against one.", "The values with spin–orbit coupling rest on a further run, with no atom moved. All the others leave it out. In our tests on six compounds, our DFT code and VASP differed by 0.01 eV per atom on average in the coupling's effect on the formation energy.", "The hull is built from a list of measured and predicted phases of these elements, in the same method. Most of those were relaxed by a learned potential and then loosely by DFT, which in a few left the potential's cell as it was.", "Without spin–orbit coupling, which lowers free atoms of Tl, Pb, Bi and Po, the cohesive energy is too high.", "A label such as Rb1 counts that element's sites, in the structure's order.", "The formation energy is relative to bcc Cs, bcc Rb, hcp Tl and F₂ molecules.", "Our list of phases has no other structure of this formula, so none was compared.", "Without spin–orbit coupling, the gap in r²SCAN of a halide of Tl or Pb is typically about 10% too narrow.", "With spin–orbit coupling a gap in r²SCAN is usually too narrow, so it needn't be nearer the real one than the gap without."], "values": {"formation_energy_eV_per_atom": -2.684, "energy_above_hull_meV_per_atom": 20, "cohesive_energy_eV_per_atom": 3.6, "band_gap_eV": 4.78, "gap_is_direct": false, "least_direct_gap_eV": 4.79, "density_g_per_cm3": 4.89, "volume_Å3_per_atom": 23.81, "magnetic_order": "none", "formation_energy_with_spin_orbit_eV_per_atom": -2.669, "band_gap_with_spin_orbit_eV": 4.46, "least_direct_gap_with_spin_orbit_eV": 4.46, "dimensions_of_bonding": 3, "is_polar": false, "nearest_neighbours_Å": {"Rb–F": 2.79, "Tl–F": 2.83, "Cs–F": 2.92}, "neighbours": {"Cs": "6 F at 2.92 to 2.98 Å [CsF₆ octahedron, angles 86 to 93°]", "Rb1": "6 F (2 at 2.79 and 4 at 2.90 Å) [RbF₆ octahedron]", "Rb2": "6 F (3 at 2.79, 2 at 2.82 and 1 at 2.95 Å) [RbF₆ octahedron, angles 87 to 93°]", "Tl": "6 F (2 at 2.83 and 4 at 2.86 Å) [TlF₆ octahedron]", "F1": "3 Rb (1 at 2.79 and 2 at 2.82 Å) and 3 Cs (2 at 2.97 and 1 at 2.98 Å)", "F2": "3 Rb (2 at 2.79 and 1 at 2.95 Å), 1 Tl at 2.83 Å and 2 Cs at 2.93 Å", "F3": "3 Rb (1 at 2.79 and 2 at 2.90 Å), 2 Tl at 2.86 Å and 1 Cs at 2.92 Å"}, "lowest_mixture_of_other_formulas": [{"formula": "RbF", "space_group": "Fm-3m", "share_of_atoms": 0.5, "formation_energy_eV_per_atom": -2.87, "structure_is_from": "the Materials Project"}, {"formula": "Cs3TlF4", "space_group": "R3m", "share_of_atoms": 0.444, "formation_energy_eV_per_atom": -2.619, "structure_is_by_analogy": true}, {"formula": "TlF", "space_group": "Pbcm", "share_of_atoms": 0.056, "formation_energy_eV_per_atom": -1.882, "structure_is_from": "the Materials Project"}], "energy_above_that_mixture_meV_per_atom": 20}, "structure": {"cell": {"a": 17.725, "b": 4.062, "c": 8.153, "beta": 103.26}, "sites": [["Cs", "4i", 0.3342, 0, 0.1699], ["Rb", "2a", 0, 0, 0], ["Rb", "4i", 0.3347, 0, 0.6644], ["Tl", "2c", 0, 0, 0.5], ["F", "4i", 0.1614, 0, 0.0941], ["F", "4i", 0.1638, 0, 0.5693], ["F", "4i", 0.4964, 0, 0.7448]], "relaxed_in": "r²SCAN", "before_relaxation": {"source": "a calculated one from the Alexandria database", "space_group": "C2/m", "cell": {"a": 18.041, "b": 4.132, "c": 8.294, "beta": 103.37}, "sites": [["Cs", "4i", 0.3341, 0, 0.1699], ["Rb", "2a", 0, 0, 0], ["Rb", "4i", 0.3355, 0, 0.6645], ["Tl", "2c", 0, 0, 0.5], ["F", "4i", 0.1616, 0, 0.093], ["F", "4i", 0.1639, 0, 0.5707], ["F", "4i", 0.497, 0, 0.7451]]}}, "notes_on_the_results": {"notes": ["Through its 6 F, Tl shares edges with 2 Tl. That count leaves out Cs and Rb.", "No moments survive from a start with parallel spins.", "The band gap is indirect, from the zone-boundary point k = (0.5, 0.5, −0.5) to the zone-boundary point k = (0, 0, 0.5). The least direct gap lies at the zone-boundary point k = (0.5, 0.5, −0.5). Here k is in the reciprocal axes of the conventional cell."]}, "run_times": {"relaxation_and_ground_state": ["The learned potential PET-MAD, first guess at the structure, which DFT may not use (12 atoms): 11 s on 4 vCPUs (AMD EPYC).", "Our DFT code, r²SCAN single point, 3 runs (12 atoms): from 7 s (25 k-points) to 25 s (36 k-points, spin-polarised) on 4 vCPUs (Intel Xeon), summing to 54 s.", "Our DFT code, r²SCAN relaxation (12 atoms, 36 k-points, 4 steps): 18 s on 4 vCPUs (Intel Xeon).", "Our DFT code, r²SCAN single point with band energies (12 atoms, 36 k-points, bands at 87 k-points): 10 s on 16 vCPUs (Intel Xeon).", "Our DFT code, r²SCAN single point with band energies (12 atoms, 36 k-points, bands at 40 k-points): 22 s on 4 vCPUs (Intel Xeon).", "Our DFT code, r²SCAN+SOC single point with band energies, 2 runs (12 atoms, 25 k-points): 10 s (with a search for the band edges over many further k-points) and 17 s (bands at 10 k-points) on 16 vCPUs (Intel Xeon).", "Together these used 17 vCPU-minutes."]}}